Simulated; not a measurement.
{"material": "SrSnO₃/BaZr₀.₅Ge₀.₅O₃ on GdScO₃(001)", "family": "junctions of perovskite oxides", "design": {"substrate": "GdScO3", "face": "001", "first": "SrSnO3", "second": "BaZr0.5Ge0.5O3"}, "junction": "SrSnO₃/BaZr₀.₅Ge₀.₅O₃ on GdScO₃(001)", "structure": "perovskite", "substrate": "GdScO₃", "face": "(001)", "method": {"program": "dft", "version": "0.2.0 for most permittivities and relaxations of superlattices", "settings": "PAW at 520 eV. Each layer is relaxed in r²SCAN as a strained bulk crystal. Its band edges are those of a dielectric-dependent hybrid, which is PBE0 with its share of exact exchange set once to the inverse of the layer's electronic permittivity in r²SCAN. r²SCAN adds the shifts from a finer k-mesh and from spin–orbit coupling. The potentials at the atoms of an r²SCAN superlattice line up the two layers, whose middles are held while the interfaces relax, and the barriers are the mean of its two interfaces'."}, "check_against_measurements": {"summary": "The barrier for holes was compared with five measured junctions (Schafranek et al., 2011; Treske et al., 2015; Baniecki et al., 2017; Kim et al., 2019; Hoffmann et al., 2026), which are too few for a verdict. Two of the five are photoemission values that their authors think 0.3 and 0.4 eV too small, and two more junctions were left out since laboratories disagree. Its mean error was 0.58 eV in a value, more than the measured values' mean size of 0.34 eV, and 0.43 eV in a change between two junctions, which beats predicting no change (0.73 eV) only through one of the five. Two barriers calculated as 1.1 eV were measured as 0.16 and 0.30 eV, and one calculated as −0.54 eV as 0.15 eV. HSE06, which hadn't been chosen beforehand, did better on the same five, with 0.37 eV in a value and 0.16 eV in a change. The barrier for electrons did worse than predicting no change, with a mean error of 1.2 eV on six junctions, whose values were derived from valence offsets and gaps, or from tunnelling fits that their authors call underestimates (Kim et al., 2017 and 2019; Cho et al., 2021). Alloys and the gaps are unchecked.", "properties": {"barrier for holes": {"bar": "missed, with too few cases, an error in a change of 0.43 eV, against a bar of 0.35 and 0.73 for predicting no change, and an error in a value of 0.58 eV, against a bar of 0.17", "least_change_taken_as_resolved": "0.75 eV"}}, "failed": {"barrier for electrons": "an error in a change of 0.83 eV, against a bar of 0.13 and 0.27 for predicting no change"}}, "warnings": "An alloy is one small ordered cell, the interfaces are undoped, and the atoms don't vibrate. Whether a layer could be grown, or would relax its strain, separate or take another structure, is untested. Each bulk layer keeps a centre of inversion, so a ferroelectric is calculated unpolarised. The superlattice's free planes can polarise. In five junctions with a titanate, barring their moves in the plane changed the r²SCAN line-up by up to 0.05 eV. Relaxed in the DFT code's r²SCAN, eleven alloys' lattice constants lay from 0.1% below to 0.8% above the interpolated ones, so an alloy's strains can be out by that much. Two B cations in equal amounts are in rock-salt order, whose gap may be far from a random alloy's. The layers share an AO plane at one interface and a BO₂ plane at the other, and the barriers are the mean of the two. Those planes leave no charge even where the cations' valences differ, so any electron gas is left out.", "definitions": "The barrier for electrons is the second layer's conduction edge less the first's, and that for holes is the first's valence edge less the second's. Of the four methods, the last is the result, and the only one that the check against measurements speaks of. The substrate only sets the lattice in the plane. Strain is positive under tension, against a lattice that in an alloy is interpolated linearly between calculated ones.", "barriers_from_the_first_layer_into_the_second_eV": {"r²SCAN": {"electrons": 1.916, "holes": -0.13}, "HSE06": {"electrons": 2.073, "holes": -0.143}, "dielectric-dependent hybrid": {"electrons": 2.018, "holes": -0.332}, "that hybrid with spin–orbit coupling": {"electrons": 1.987, "holes": -0.333}}, "calculated_alignment": "staggered (type II)", "layers": [{"material": "SrSnO₃", "is_an_ordered_model_of_an_alloy": false, "strains_along_the_cell_vectors_in_the_plane_percent": [-2.13, -2.13], "principal_strains_in_the_plane_percent": [-2.13, -2.13], "strain_along_the_growth_percent": 2.54, "mean_bonds_A": {"Sn–O": 2.045}, "mean_B_O_B_angles_degrees": {"in the plane": 154.7, "across the plane": 176.9}, "electronic_permittivity_r2scan": 3.93, "share_of_exact_exchange": 0.254, "orbitals_of_the_edges_r2scan": {"valence": {"O 2p": 0.987, "Sr 4p": 0.009}, "conduction": {"O 2s": 0.254, "O 2p": 0.148, "Sn 5s": 0.511, "Sr 4s": 0.007, "Sr 5s": 0.08}}, "gap_eV": {"r²SCAN": 2.791, "HSE06": 3.727, "dielectric-dependent hybrid": 4.494, "that hybrid with spin–orbit coupling": 4.499}, "structure_before_relaxing_A": {"symbols": ["O", "O", "O", "O", "O", "O", "O", "O", "O", "O", "O", "O", "Sn", "Sn", "Sn", "Sn", "Sr", "Sr", "Sr", "Sr"], "cell": [[5.601, 0.0, 0.0], [0.0, 5.601, 0.0], [0.0, 0.0, 8.199325]], "positions": [[1.260225, 1.540275, -0.204972], [4.060725, 1.260225, 0.204972], [1.540275, 4.340775, -0.204972], [4.340775, 4.060725, 0.204972], [0.280066, 0.0, 2.049831], [2.520434, 2.8005, 2.049831], [1.540275, 1.260225, 4.304634], [4.340775, 1.540275, 3.894691], [1.260225, 4.060725, 4.304634], [4.060725, 4.340775, 3.894691], [-0.280066, 0.0, 6.149494], [3.080566, 2.8005, 6.149494], [0.0, 0.0, 0.0], [2.8005, 2.8005, 0.0], [0.0, 0.0, 4.099663], [2.8005, 2.8005, 4.099663], [2.8005, 0.0, 2.049831], [0.0, 2.8005, 2.049831], [2.8005, 0.0, 6.149494], [0.0, 2.8005, 6.149494]]}, "structure_after_relaxing_A": {"symbols": ["O", "O", "O", "O", "O", "O", "O", "O", "O", "O", "O", "O", "Sn", "Sn", "Sn", "Sn", "Sr", "Sr", "Sr", "Sr"], "cell": [[5.601, 0.0, 0.0], [0.0, 5.601, 0.0], [0.0, -0.017054, 8.299272]], "positions": [[1.086829, 1.696645, 8.265345], [3.887329, 1.086801, 0.033927], [1.713671, 4.497145, 8.265345], [4.514171, 3.887301, 0.033927], [0.055596, -0.004263, 2.074818], [2.744904, 2.796237, 2.074818], [1.713671, 1.078274, 4.183563], [4.514171, 1.705172, 4.115709], [1.086829, 3.878774, 4.183563], [3.887329, 4.505672, 4.115709], [5.545404, -0.01279, 6.224454], [2.856096, 2.78771, 6.224454], [0.0, 0.0, -0.0], [2.8005, 2.8005, 0.0], [-0.0, -0.008527, 4.149636], [2.8005, 2.791973, 4.149636], [2.789943, -0.004263, 2.074818], [0.010557, 2.796237, 2.074818], [2.811057, -0.01279, 6.224454], [-0.010557, 2.78771, 6.224454]]}}, {"material": "BaZr₀.₅Ge₀.₅O₃", "is_an_ordered_model_of_an_alloy": true, "strains_along_the_cell_vectors_in_the_plane_percent": [-2.49, -2.49], "principal_strains_in_the_plane_percent": [-2.49, -2.49], "strain_along_the_growth_percent": 1.28, "mean_bonds_A": {"Zr–O": 2.091, "Ge–O": 1.92}, "mean_B_O_B_angles_degrees": {"in the plane": 180.0, "across the plane": 180.0}, "electronic_permittivity_r2scan": 4.45, "share_of_exact_exchange": 0.225, "orbitals_of_the_edges_r2scan": {"valence": {"O 2p": 1.0}, "conduction": {"O 2p": 0.157, "Zr 4d": 0.84}}, "gap_eV": {"r²SCAN": 4.576, "HSE06": 5.657, "dielectric-dependent hybrid": 6.18, "that hybrid with spin–orbit coupling": 6.153}, "structure_before_relaxing_A": {"symbols": ["O", "O", "O", "O", "O", "O", "O", "O", "O", "O", "O", "O", "Zr", "Ge", "Ge", "Zr", "Ba", "Ba", "Ba", "Ba"], "cell": [[5.601, 0.0, 0.0], [0.0, 5.601, 0.0], [0.0, 0.0, 8.246806]], "positions": [[1.260225, 1.540275, -0.206176], [4.060725, 1.260225, 0.206176], [1.540275, 4.340775, -0.206176], [4.340775, 4.060725, 0.206176], [0.280042, 0.0, 2.061701], [2.520458, 2.8005, 2.061701], [1.260225, 1.540275, 4.329579], [4.060725, 1.260225, 3.917227], [1.540275, 4.340775, 4.329579], [4.340775, 4.060725, 3.917227], [-0.280042, 0.0, 6.185104], [3.080542, 2.8005, 6.185104], [0.0, 0.0, 0.0], [2.8005, 2.8005, 0.0], [0.0, 0.0, 4.123403], [2.8005, 2.8005, 4.123403], [2.8005, 0.0, 2.061701], [0.0, 2.8005, 2.061701], [2.8005, 0.0, 6.185104], [0.0, 2.8005, 6.185104]]}, "structure_after_relaxing_A": {"symbols": ["O", "O", "O", "O", "O", "O", "O", "O", "O", "O", "O", "O", "Zr", "Ge", "Ge", "Zr", "Ba", "Ba", "Ba", "Ba"], "cell": [[5.601, 0.0, 0.0], [0.0, 5.601, 0.0], [-0.000102, 0.0, 8.226942]], "positions": [[1.465536, 1.465665, 8.226929], [4.135338, 1.465641, 1.2e-05], [1.46556, 4.135359, 8.22693], [4.135362, 4.135335, 1.3e-05], [-1.6e-05, -5e-06, 2.128478], [2.800465, 2.800495, 1.984993], [1.334787, 1.334859, 4.113482], [4.266087, 1.334835, 4.113458], [1.334811, 4.266165, 4.113484], [4.266111, 4.266141, 4.113459], [5.600914, 5e-06, 6.098464], [2.800433, 2.800505, 6.241948], [0.0, 0.0, -0.0], [2.8005, 2.8005, 0.0], [-5.1e-05, 0.0, 4.113471], [2.800449, 2.8005, 4.113471], [2.800481, 1.2e-05, 2.056734], [-3.2e-05, 2.800512, 2.056737], [2.800417, -1.2e-05, 6.170208], [-7e-05, 2.800488, 6.170205]]}}], "superlattice": {"thicknesses_A": {"BaZr₀.₅Ge₀.₅O₃": 22.6, "SrSnO₃": 27.0}, "atoms_held": [1, 3, 6, 8, 11, 14, 17, 20, 23, 26, 29, 31, 34, 36, 39, 42, 45, 48, 51, 53, 56, 59, 63, 66, 70, 73, 76, 79, 82, 85, 89, 92, 95, 98, 102, 105, 108, 111, 115, 118], "structure_before_relaxing_A": {"symbols": ["O", "O", "O", "O", "O", "O", "O", "O", "O", "O", "O", "O", "O", "O", "O", "O", "O", "O", "O", "O", "O", "O", "O", "O", "O", "O", "O", "O", "O", "O", "O", "O", "O", "Zr", "Zr", "Zr", "Ge", "Ge", "Ge", "Ge", "Ge", "Zr", "Zr", "Zr", "Ba", "Ba", "Ba", "Ba", "Ba", "Ba", "Ba", "Ba", "Ba", "Ba", "Ba", "O", "O", "O", "O", "O", "O", "O", "O", "O", "O", "O", "O", "O", "O", "O", "O", "O", "O", "O", "O", "O", "O", "O", "O", "O", "O", "O", "O", "O", "O", "O", "O", "O", "O", "O", "O", "O", "O", "O", "Sn", "Sn", "Sn", "Sn", "Sn", "Sn", "Sn", "Sn", "Sn", "Sn", "Sn", "Sn", "Sn", "Sr", "Sr", "Sr", "Sr", "Sr", "Sr", "Sr", "Sr", "Sr", "Sr", "Sr", "Sr", "Sr"], "cell": [[5.601, 0.0, 0.0], [0.0, 5.601, 0.0], [-0.00028, -0.055426, 49.596724]], "positions": [[1.465358, 1.410239, 49.596712], [1.465536, 1.465665, 8.226929], [1.465434, 1.465665, 16.453871], [4.135236, 1.465641, 8.226954], [4.135134, 1.465641, 16.453896], [1.465382, 4.079934, 49.596713], [1.46556, 4.135359, 8.22693], [1.465458, 4.135359, 16.453872], [4.13526, 4.135335, 8.226955], [4.135158, 4.135335, 16.453897], [5.600984, -5e-06, 2.128478], [5.600882, -5e-06, 10.35542], [5.60078, -5e-06, 18.582362], [2.800465, 2.800495, 1.984993], [2.800363, 2.800495, 10.211935], [2.800261, 2.800495, 18.438877], [1.334787, 1.334859, 4.113482], [1.334685, 1.334859, 12.340424], [1.334583, 1.334859, 20.567366], [4.266087, 1.334835, 4.113458], [4.265985, 1.334835, 12.3404], [4.265883, 1.334835, 20.567342], [1.334811, 4.266165, 4.113484], [1.334709, 4.266165, 12.340426], [1.334607, 4.266165, 20.567368], [4.266111, 4.266141, 4.113459], [4.266009, 4.266141, 12.340401], [4.265907, 4.266141, 20.567343], [5.600914, 5e-06, 6.098464], [5.600812, 5e-06, 14.325406], [2.800433, 2.800505, 6.241948], [2.800331, 2.800505, 14.46889], [2.800229, 2.800505, 22.695832], [0.0, -0.0, 0.0], [5.600898, -0.0, 8.226942], [5.600796, -0.0, 16.453884], [2.800398, 2.8005, 8.226942], [2.800296, 2.8005, 16.453884], [5.600949, -0.0, 4.113471], [5.600847, -0.0, 12.340413], [5.600745, -0.0, 20.567355], [2.800449, 2.8005, 4.113471], [2.800347, 2.8005, 12.340413], [2.800245, 2.8005, 20.567355], [2.800481, 1.2e-05, 2.056734], [2.800379, 1.2e-05, 10.283676], [2.800277, 1.2e-05, 18.510618], [5.600968, 2.800512, 2.056737], [5.600866, 2.800512, 10.283679], [5.600764, 2.800512, 18.510621], [2.800417, -1.2e-05, 6.170208], [2.800315, -1.2e-05, 14.39715], [5.60093, 2.800488, 6.170205], [5.600828, 2.800488, 14.397147], [5.600726, 2.800488, 22.624089], [1.086549, 1.709435, 24.664981], [1.086549, 1.692381, 32.964253], [1.086549, 1.675327, 41.263526], [3.887048, 1.082537, 24.732835], [3.887048, 1.065483, 33.032107], [3.887048, 1.048429, 41.33138], [3.887329, 1.086801, 0.033927], [1.713391, 4.509935, 24.664981], [1.713391, 4.492881, 32.964253], [1.713391, 4.475827, 41.263526], [4.513891, 3.883037, 24.732835], [4.513891, 3.865983, 33.032107], [4.513891, 3.848929, 41.33138], [4.514171, 3.887301, 0.033927], [0.055315, -0.008527, 26.773726], [0.055315, -0.025581, 35.072998], [0.055315, -0.042635, 43.37227], [2.744624, 2.791973, 26.773726], [2.744624, 2.774919, 35.072998], [2.744624, 2.757865, 43.37227], [1.713391, 1.07401, 28.882471], [1.713391, 1.056956, 37.181743], [1.71339, 1.039902, 45.481015], [4.513891, 1.700908, 28.814617], [4.513891, 1.683854, 37.113889], [4.513891, 1.6668, 45.413162], [1.086549, 3.87451, 28.882471], [1.086549, 3.857456, 37.181743], [1.086549, 3.840402, 45.481015], [3.887048, 4.501408, 28.814617], [3.887048, 4.484354, 37.113889], [3.887048, 4.4673, 45.413162], [5.545124, 0.0, 22.62409], [5.545124, -0.017054, 30.923362], [5.545124, -0.034108, 39.222634], [5.545124, -0.051162, 47.521906], [2.855816, 2.783446, 30.923362], [2.855816, 2.766392, 39.222634], [2.855815, 2.749338, 47.521906], [5.60072, -0.004264, 24.698908], [5.60072, -0.021318, 32.99818], [5.60072, -0.038372, 41.297452], [2.80022, 2.796236, 24.698908], [2.80022, 2.779182, 32.99818], [2.80022, 2.762128, 41.297452], [2.8005, 2.8005, 0.0], [5.60072, -0.012791, 28.848544], [5.60072, -0.029845, 37.147816], [5.60072, -0.046899, 45.447088], [2.80022, 2.787709, 28.848544], [2.80022, 2.770655, 37.147816], [2.80022, 2.753601, 45.447088], [2.789662, -0.008527, 26.773726], [2.789662, -0.025581, 35.072998], [2.789662, -0.042635, 43.37227], [0.010276, 2.791973, 26.773726], [0.010276, 2.774919, 35.072998], [0.010276, 2.757865, 43.37227], [2.810776, 0.0, 22.62409], [2.810776, -0.017054, 30.923362], [2.810776, -0.034108, 39.222634], [2.810776, -0.051162, 47.521906], [5.590162, 2.783446, 30.923362], [5.590162, 2.766392, 39.222634], [5.590162, 2.749338, 47.521906]]}, "structure_after_relaxing_A": {"symbols": ["O", "O", "O", "O", "O", "O", "O", "O", "O", "O", "O", "O", "O", "O", "O", "O", "O", "O", "O", "O", "O", "O", "O", "O", "O", "O", "O", "O", "O", "O", "O", "O", "O", "Zr", "Zr", "Zr", "Ge", "Ge", "Ge", "Ge", "Ge", "Zr", "Zr", "Zr", "Ba", "Ba", "Ba", "Ba", "Ba", "Ba", "Ba", "Ba", "Ba", "Ba", "Ba", "O", "O", "O", "O", "O", "O", "O", "O", "O", "O", "O", "O", "O", "O", "O", "O", "O", "O", "O", "O", "O", "O", "O", "O", "O", "O", "O", "O", "O", "O", "O", "O", "O", "O", "O", "O", "O", "O", "O", "Sn", "Sn", "Sn", "Sn", "Sn", "Sn", "Sn", "Sn", "Sn", "Sn", "Sn", "Sn", "Sn", "Sr", "Sr", "Sr", "Sr", "Sr", "Sr", "Sr", "Sr", "Sr", "Sr", "Sr", "Sr", "Sr"], "cell": [[5.601, 0.0, 0.0], [0.0, 5.601, 0.0], [-0.00028, -0.055426, 49.596724]], "positions": [[1.140165, 1.631215, 49.502242], [1.465536, 1.465665, 8.226929], [1.463143, 1.466656, 16.452254], [4.135236, 1.465641, 8.226954], [4.134742, 1.464034, 16.453047], [1.684664, 4.409285, 49.501433], [1.46556, 4.135359, 8.22693], [1.465756, 4.135846, 16.451868], [4.13526, 4.135335, 8.226955], [4.13731, 4.133302, 16.453194], [5.605591, -2.6e-05, 2.145738], [5.600882, -5e-06, 10.35542], [5.602971, -0.001917, 18.584848], [2.794867, 2.802477, 2.058861], [2.800363, 2.800495, 10.211935], [2.79881, 2.799623, 18.42555], [1.349003, 1.321102, 4.14319], [1.334685, 1.334859, 12.340424], [1.361022, 1.304452, 20.584045], [4.279494, 1.348018, 4.139839], [4.265985, 1.334835, 12.3404], [4.272535, 1.33874, 20.57208], [1.321442, 4.252177, 4.143495], [1.334709, 4.266165, 12.340426], [1.328225, 4.260211, 20.581344], [4.253163, 4.279124, 4.14013], [4.266009, 4.266141, 12.340401], [4.238186, 4.293, 20.577923], [5.600094, 4.7e-05, 6.110805], [5.600812, 5e-06, 14.325406], [2.800902, 2.800456, 6.269046], [2.800331, 2.800505, 14.46889], [2.807874, 2.792546, 22.630816], [-0.000508, 0.002285, -0.041212], [5.600898, 0.0, 8.226942], [5.600988, -0.000617, 16.455239], [2.800398, 2.8005, 8.226942], [2.800133, 2.799951, 16.449182], [5.601663, 0.000565, 4.125829], [5.600847, 0.0, 12.340413], [5.600244, -0.001211, 20.583929], [2.800185, 2.801367, 4.1591], [2.800347, 2.8005, 12.340413], [2.801177, 2.799127, 20.548364], [2.80126, 0.000195, 2.11005], [2.800379, 1.2e-05, 10.283676], [2.800655, -0.000873, 18.509874], [5.600888, 2.80062, 2.110007], [5.600866, 2.800512, 10.283679], [5.601056, 2.799633, 18.508334], [2.800589, 0.000674, 6.189658], [2.800315, -1.2e-05, 14.39715], [5.600961, 2.800873, 6.189641], [5.600828, 2.800488, 14.397147], [5.601551, 2.799926, 22.596563], [1.119647, 1.671525, 24.761468], [1.086549, 1.692381, 32.964253], [1.090207, 1.671397, 41.250572], [3.90215, 1.092424, 24.670988], [3.887048, 1.065483, 33.032107], [3.890021, 1.050489, 41.315253], [3.916336, 1.140373, -0.07296], [1.700334, 4.498382, 24.640715], [1.713391, 4.492881, 32.964253], [1.710611, 4.472111, 41.24997], [4.478268, 3.920006, 24.784361], [4.513891, 3.865983, 33.032107], [4.511769, 3.850743, 41.314595], [4.464793, 3.917881, -0.073932], [0.032883, -0.015219, 26.772878], [0.055315, -0.025581, 35.072998], [0.0491, -0.043077, 43.342372], [2.768728, 2.792897, 26.780565], [2.744624, 2.774919, 35.072998], [2.752226, 2.759297, 43.342712], [1.713501, 1.075573, 28.869152], [1.713391, 1.056956, 37.181743], [1.713989, 1.039228, 45.428519], [4.51541, 1.703534, 28.828704], [4.513891, 1.683854, 37.113889], [4.512913, 1.66394, 45.379728], [1.087482, 3.875241, 28.882368], [1.086549, 3.857456, 37.181743], [1.087295, 3.83999, 45.429989], [3.884046, 4.504664, 28.820977], [3.887048, 4.484354, 37.113889], [3.890075, 4.464832, 45.381238], [5.587658, -0.001716, 22.555845], [5.551961, -0.017073, 30.923097], [5.545124, -0.034108, 39.222634], [5.574676, -0.047473, 47.463443], [2.849905, 2.781311, 30.925508], [2.855816, 2.766392, 39.222634], [2.832334, 2.750838, 47.45608], [5.60207, -0.005663, 24.685806], [5.60072, -0.021318, 32.99818], [5.60062, -0.039123, 41.282072], [2.799493, 2.795431, 24.715991], [2.80022, 2.779182, 32.99818], [2.800823, 2.761404, 41.28221], [2.80204, 2.803256, -0.066257], [5.599832, -0.011884, 28.84615], [5.60072, -0.029845, 37.147816], [5.602584, -0.047885, 45.40228], [2.801602, 2.789203, 28.853724], [2.80022, 2.770655, 37.147816], [2.799944, 2.752721, 45.40288], [2.795339, -0.005087, 26.752521], [2.789662, -0.025581, 35.072998], [2.792257, -0.04631, 43.342569], [0.006614, 2.79652, 26.799722], [0.010276, 2.774919, 35.072998], [0.008919, 2.75524, 43.342569], [2.801486, 0.001175, 22.558639], [2.807727, -0.013701, 30.92089], [2.810776, -0.034108, 39.222634], [2.806959, -0.053499, 47.458691], [5.592327, 2.786029, 30.927313], [5.590162, 2.766392, 39.222634], [5.595883, 2.745048, 47.458625]]}}, "run_times": ["r²SCAN relaxation of a strained layer in the DFT code, 4 runs (20 atoms): 38 to 65 s each on 16 vCPUs (AMD EPYC, Intel Xeon).", "r²SCAN bands and permittivity of a strained layer in the DFT code (20 atoms): 60 s on 16 vCPUs (AMD EPYC).", "r²SCAN, HSE06, dielectric-dependent hybrid and spin–orbit levels of a strained layer in the DFT code, 2 runs (20 atoms): 120 to 218 s each on 16 vCPUs (AMD EPYC, Intel Xeon).", "r²SCAN bands and permittivity of a strained layer in the DFT code (20 atoms): 529 s on 16 vCPUs (Intel Xeon).", "r²SCAN relaxation of the superlattice (120 atoms): 648 s on 16 vCPUs (Intel Xeon)."]}